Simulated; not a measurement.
{"title": "Selective deposition: MoCl₅ [molybdenum pentachloride] on a layer of the inhibitor hexyne [3-hexyne] on bare Cu(111)", "layer": {"each_molecule_binds_by": "hexyne → C₆H₉* + ½ H₂", "molecules_in_the_full_cell": 4, "molecules_per_nm2": 2.7, "note": "The layer is taken as given here, whether or not it would form and last at a process's temperature."}, "notation": "A star marks what is bound to the surface, and an inhibitor's group is written as its formula in square brackets.", "series": [{"series": "Selective deposition: MoCl₅ [molybdenum pentachloride] on a layer of hexyne [3-hexyne] on each surface", "what_changes": "the surface"}, {"series": "Selective deposition: each precursor on a layer of hexyne [3-hexyne] on bare Cu(111)", "what_changes": "the precursor"}, {"series": "Selective deposition: MoCl₅ [molybdenum pentachloride] on a layer of each inhibitor on bare Cu(111)", "what_changes": "the inhibitor"}], "method": {"slab": "The slab was cut from the bulk crystal, with 4 atomic layers. The lowest 2 are held at the bulk's places. Its pattern was then repeated in a wider cell. Learned potentials proposed the layer's packing. For this record DFT relaxed all but the 54 held atoms of the slab's 168 (Cu₁₀₈C₂₄H₃₆), in a periodic cell of 13.08 by 13.08 Å at 120° (1.48 nm²) that is 25 Å high. Those atoms and that height are the full layer's.", "dft": "Plane-wave PAW DFT, with a cutoff of 510 eV (around which the plane waves fade out), a 2×2 mesh of k-points shifted from Γ by 0.5 and 0.5 of a step, Gaussian smearing of 0.2 eV and a dipole correction. Each gas is one molecule in a box, at the same cutoff. Structures were converged on r²SCAN+rVV10's own forces, to 0.05 eV/Å, or at worst 0.1, unless a doubt says otherwise, by our optimiser, in which a learned potential only chooses the next point. Each energy is then a single point with a search for lower electronic states, magnetic ones included. The values in optB88-vdW and rev-vdW-DF2 are such single points on r²SCAN+rVV10's structures, and not those methods' own minima or saddles.", "search": "The structures were proposed by the potential PET-MAD (PET-MAD-S 1.6, learned from r²SCAN without spin), with D3(BJ) added. For binding, the whole precursor was dropped on the layer from up to 32 starts, and the lowest were briefly annealed with the layer. A reaction's own start counts as bound too, unless the potential's way in to it has a hump that would hinder it. A lower start behind such a hump is noted, or listed as a reaction if it binds by over 1.8 eV. Each search's energies count from the lowest, in DFT, of a few forms of the layer alone, among them any lower one that it had itself made. These reactions were searched, unless a note says otherwise: the sort that is fastest on the clean face and up to two others, at the roomiest places that the layer leaves, and the likeliest of a few sorts of attack on the inhibitor. For each, the precursor was lowered into the layer from up to 32 starts, held with its bonds half made, and annealed. The lowest structures were climbed to saddles, or scanned along those bonds. Where the top was low, the precursor was also drawn back out by stages, to look for a higher point on its way in. DFT then converged the best path's top and its products, but didn't follow the path between them. A saddle has a negative curvature in DFT along the reacting bonds, and may have soft unstable motions besides. Where none was reached, the top is a structure that springs held, without the springs' energy, which can lie above or below the true saddle. Where the way in has a top too, the values are for the one whose free energy at 500 K is estimated to be higher, and each rate takes whichever is higher by its own method and temperature. A second learned potential also annealed some of the best structures, and its structure is used where DFT found that clearly lower. A lower pose or path, or another reaction altogether, may exist.", "states": "All of these are r²SCAN+rVV10's, unless a key names another method. An atom's number is its place in the cell, and a bonded neighbour is any atom within about 1.3 times the sum of the covalent radii, which at a saddle can be a mere contact. Energies count from the surface before the step, with any arriving gas far away. Atoms' moments are Hirshfeld's. The dipole is the whole cell's, and is positive where its positive end is on top. The room above a site is the mean distance to the inhibitors' nearest heavy atom from points 1.5, 3 and 4.5 Å above it, each counted up to 6 Å. Positions are those of the precursor and the atoms that hold it, with the vacuum along +z.", "rates": "Rates are by transition-state theory, from each named method's energies on r²SCAN+rVV10's structures, with a value for each temperature. The spread is the range of the methods' logarithms. rev-vdW-DF2 and optB88-vdW are close kin, so their agreement shows little. Gases are ideal, with their translation, rigid rotation, symmetry number and spin. Vibrations from the clean face are r²SCAN+rVV10's harmonic ones for the same sort of state without the inhibitor, so they leave out any entropy that crowding takes. Estimated vibrations come from a rule of ours, which turns a gas's rigid motions into soft vibrations and is fitted to calculated ones, so their prefactors are only typical ones. On 919 calculated states, most of them outside that fit, it misses the free energy's thermal part by 12% on average (about 13-fold in a rate at 280 °C), and by far more with bulky ligands, so it's shifted to match a like calculated state where there is one. Every site is taken to cover 0.2 nm², to match the calculated one, to ignore its neighbours and to trap each molecule that strikes it while it's empty. Desorption follows from that by detailed balance. “At once” marks a constant over kT/h, about 10¹³ s⁻¹, where this theory fails and no spread is given. A reaction's rate is how fast an unreacted site is converted for good, if that were its only reaction. A product can fall back until its by-product leaves, or until a further step uses it up, which is assumed to take a second. Only the time that a site spends unreacted is counted, so a rate can exceed that step's. The rate includes the wait for a molecule, so it can't exceed the collisions, and methods that all reach that limit may still differ on the barrier. Tunnelling, other conformers and a weakly bound molecule's free gliding are left out, so the spread isn't the whole error. These are single steps on an ideal face, and not rates of growth."}, "known_errors": ["This method's transition states missed our check against measurements: r²SCAN+rVV10 put 18 of 19, mostly of small molecules on silicon and metals, lower against the gas than experiments do, and was off by 0.38 eV on average (76% of their mean size, or 3.7 decades in a rate at 250 °C), and rev-vdW-DF2 by 0.30 eV (59%). A second check judged r²SCAN+rVV10's mean errors by pass marks that we fixed beforehand. Its measurements are mostly of small molecules, and its desorptions mostly of weakly bound ones, near 200 K. The 55 free-energy barriers to desorption from metals were 22% off, mostly too high, which passes, but is no better than guessing one value for all (rev-vdW-DF2 was 30% off, mostly too low, and misses). Without Au and Ag r²SCAN+rVV10's error is 32%, which would miss. The 31 on bare oxides and graphite were 18% off, which passes (rev-vdW-DF2 was 29% off, and misses). The 20 prefactors of desorption were 1.5 decades off, mostly too high, which only just passes, but is no better than guessing one value for all. The 16 free-energy barriers to a first reaction on metals were 26% off, mostly too low, which misses (rev-vdW-DF2 was 26% off, mostly too low, and misses). The 14 free-energy barriers to a layer's decomposition on metals were 51% off, mostly too high, which misses, and is no better than guessing one value for all (rev-vdW-DF2 was 50% off, and misses). The worst was four times too high, in a perfect layer that left its fragments no free site, and 3 more layers gave no value. The 10 chances that a precursor reacts at a collision were 4.2 decades off, too high in 8, which misses, and is no better than guessing one value for all (rev-vdW-DF2 was 4.0 decades off, too high in 8, and misses). About half of those references are our estimates from the dose that saturates a face, whereas the calculation is for its best site. The 12 chances that H₂ or CH₄ reacts at a collision with a metal were 1.6 decades off, too high in 12, which passes (rev-vdW-DF2 was 1.0 decades off, too high in 10, and passes). The 43 full layers' densities were 27% off, which misses. On metals the outcome was right for 42 of 43 molecules that react on heating, and 18 of 27 that leave whole, which misses. Another 5 of its slowest cases hadn't ended. No rate was checked for a precursor of Mo, Ru or Hf, on a native oxide, or for any precursor on a layer.", "The layer is one packing in a small periodic cell, on an ideal slab, and a missing molecule repeats in every cell. A real layer has a range of gaps, and boundaries and dirt, and can spread aside to make room. A co-reactant can also change it, as by hydrolysing a silane's remaining ligands. So these numbers don't say whether a real film grows. No barrier in a layer has been checked against a measurement.", "Forty cases on layers were searched again, from another seed and with twice the effort. In r²SCAN+rVV10, 76 bound states moved by 0.06 eV on average (5% of the binding), and three were lower by 0.2 to 0.9 eV. 126 reactions' tops moved by 0.15 eV (13% of their mean distance from the gas's level): 12 were lower by 0.2 to 1.3 eV, and 14 higher by 0.2 to 1.0. So the fastest rate at 250 °C moved over a hundredfold on 17 of 75 faces. Both searches share their potentials and their rules for sites, and can miss the same path.", "Outside the rates, energies are electronic ones, extrapolated to no smearing, with no zero-point, thermal or entropy terms and no spin–orbit coupling. They hold for this slab and coverage, and the slab's size wasn't varied for this case.", "These are calculated steps on ideal slabs, and no forecast of whether or where a film grows, even where the methods agree. A rule that we built on such steps called 22 of 50 published cases of selective deposition rightly (44%), where always saying “no selectivity” gets 25."], "on_the_full_layer": {"the_layer_alone": {"room_above_the_roomiest_site_Å": 2.8, "work_function_eV": 3.19, "dipole_e_Å": 1.44}, "binding": {"value": {"quantity": "adsorption energy of the whole precursor, which is negative where it binds", "eV": {"r²SCAN+rVV10": -2.06, "optB88-vdW": -1.82, "rev-vdW-DF2": -1.51}, "agreement": "The slab's 3 methods with dispersion agree on the sign, and span 0.55 eV, or 27% of r²SCAN+rVV10's value."}, "held_by": "bonding of its Cl to the face's Cu", "shortest_distances_Å": {"its Cl to the face's Cu": 2.57}, "height_of_its_Mo_above_the_undisturbed_layer's_highest_heavy_atom_Å": 1.0, "bader_charge_of_the_bound_molecule_e": -0.81}, "reactions": [{"sort": "scission of its Mo–Cl bond", "equation": "MoCl₅ → MoCl₄* + Cl*"}], "not_searched": ["No further reaction was searched, since in the learned potential the precursor reacts freely with the face itself."], "rates": {"celsius": [250, 400, 550], "gas_pressure_Pa": 10, "log10_collisions_with_a_site_per_second": [4.1, 4.1, 4.0], "the_whole_molecule": {"vibrations": "estimated", "entropy_of_adsorption_J_per_mol_K_at_400_C_and_1_bar": -188, "desorption": {"log10_prefactor_per_second_at_400_C": 17.7, "arrhenius_activation_energy_eV_at_400_C": {"r²SCAN+rVV10": 1.98, "rev-vdW-DF2": 1.43, "optB88-vdW": 1.74}, "log10_rate_constant_per_second": {"r²SCAN+rVV10": [-1.4, 2.9, 5.6], "rev-vdW-DF2": [3.9, 7.0, 8.9], "optB88-vdW": [0.9, 4.7, 7.0], "spread": [5.3, 4.1, 3.3]}}, "log10_share_of_sites_taken_if_it_did_not_react": {"r²SCAN+rVV10": [0.0, 0.0, -1.5], "rev-vdW-DF2": [-0.2, -2.9, -4.9], "optB88-vdW": [0.0, -0.7, -3.0], "spread": [0.2, 2.9, 3.4]}}, "reactions": [{"equation": "MoCl₅ → MoCl₄* + Cl*"}]}}, "on_the_layer_with_one_molecule_missing": {"the_layer_alone": {"room_above_the_roomiest_site_Å": 3.1, "work_function_eV": 3.39, "dipole_e_Å": 1.29}, "binding": {"doubts": ["Some of these results are doubtful; see the notes after them."], "value": {"quantity": "adsorption energy of the whole precursor, which is negative where it binds", "eV": {"r²SCAN+rVV10": -3.73, "optB88-vdW": -2.74, "rev-vdW-DF2": -2.57}, "agreement": "The slab's 3 methods with dispersion agree on the sign, and span 1.16 eV, or 31% of r²SCAN+rVV10's value."}, "held_by": "bonding of its Mo to the face's Cu and bonding of its Cl to the face's Cu", "shortest_distances_Å": {"its Cl to the face's Cu": 2.32, "its Mo to the face's Cu": 2.59}, "height_of_its_Mo_above_the_undisturbed_layer's_highest_heavy_atom_Å": -1.1, "bader_charge_of_the_bound_molecule_e": -1.43, "notes_on_the_results": {"doubts": ["The search moved inhibitors by up to 2.5 Å across the face, and the energies include that. No barrier to those moves was calculated, so the layer may block more than this shows."]}}, "reactions": [{"sort": "scission of its Mo–Cl bond", "equation": "MoCl₅ → MoCl₄* + Cl*", "outcome": "DFT converged a saddle.", "doubts": ["Some of these results are doubtful; see the notes after them."], "values": [{"quantity": "energy of the saddle, from the layer and the gas apart", "eV": {"r²SCAN+rVV10": -3.52, "optB88-vdW": -2.57, "rev-vdW-DF2": -2.41}, "agreement": "The slab's 3 methods with dispersion agree on the sign, and span 1.11 eV, or 32% of r²SCAN+rVV10's value."}, {"quantity": "barrier, from the bound precursor to the saddle", "eV": {"r²SCAN+rVV10": 0.21, "optB88-vdW": 0.17, "rev-vdW-DF2": 0.17}, "agreement": "The slab's 3 methods with dispersion span 0.04 eV, or 19% of r²SCAN+rVV10's value."}, {"quantity": "that top less the same reaction's on the clean face, each from its own reactants apart, in its own cell and at its own best site, which needn't be the same one", "eV": {"r²SCAN+rVV10": 0.05, "optB88-vdW": -0.13, "rev-vdW-DF2": -0.02}, "agreement": "The slab's 3 methods with dispersion disagree on the sign, and span 0.18 eV, about a value near zero."}, {"quantity": "reaction energy with all the products on the surface, from the layer and the gas apart", "eV": {"r²SCAN+rVV10": -3.59, "optB88-vdW": -2.61, "rev-vdW-DF2": -2.49}, "agreement": "The slab's 3 methods with dispersion agree on the sign, and span 1.10 eV, or 31% of r²SCAN+rVV10's value."}], "states": [{"state": "the reaction's top", "energy_eV": -3.52, "lengths_Å": {"Mo154–Cl159": 3.11, "Cl159–Cu86": 2.52}, "height_of_its_Mo_above_the_undisturbed_layer's_highest_heavy_atom_Å": -1.1, "bonded_neighbours_Å": {"Cu86": "9 Cu at 2.45 to 2.56, Cl159 2.52", "Mo154": "Cl158 2.31, Cl155 2.34, Cl156 2.44, Cl157 2.49, Cu98 2.55, Cu97 3.13, Cu102 3.14", "Cl159": "Cu83 2.37, Cu103 2.42, Cu86 2.52"}, "bader_charges_e": {"Cu86": 0.12, "Mo154": 1.5, "Cl159": -0.58}, "moments_muB": {"cell": 2.61, "Cu86": 0.0, "Mo154": 2.17, "Cl159": 0.01}, "work_function_eV": 4.39, "dipole_e_Å": 0.46}, {"state": "the products on the surface", "energy_eV": -3.59, "lengths_Å": {"Mo154–Cl159": 3.88, "Cl159–Cu86": 2.28}, "height_of_its_Mo_above_the_undisturbed_layer's_highest_heavy_atom_Å": -1.2, "bonded_neighbours_Å": {"Cu86": "Cl159 2.28, 9 Cu at 2.43 to 2.55", "Mo154": "Cl155 2.32, Cl158 2.34, Cl156 2.43, Cl157 2.50, Cu98 2.49, Cu97 2.92, Cu102 3.12", "Cl159": "Cu86 2.28, Cu83 2.36, Cu103 2.67"}, "bader_charges_e": {"Cu86": 0.16, "Mo154": 1.4, "Cl159": -0.57}, "moments_muB": {"cell": 2.53, "Cu86": 0.0, "Mo154": 2.1, "Cl159": 0.0}, "work_function_eV": 4.17, "dipole_e_Å": 0.64}], "positions_Å": {"the reaction's top": "Cu83 -1.48 2.51 12.11; Cu86 0.68 1.19 12.12; Cu94 -3.66 3.79 12.24; Cu97 -5.81 0.06 12.13; Cu98 -3.65 1.25 12.00; Cu102 -3.68 -1.24 12.23; Cu103 -1.50 -0.05 12.19; Mo154 -3.94 0.90 14.51; Cl155 -2.96 0.61 16.61; Cl156 -3.75 3.33 14.57; Cl157 -4.45 -1.54 14.47; Cl158 -6.17 1.24 15.02; Cl159 -0.89 1.33 14.08"}, "notes_on_the_results": {"doubts": ["Its saddle wasn't followed down to the reactants and the products.", "The search moved inhibitors by up to 2.6 Å across the face, and the energies include that. No barrier to those moves was calculated, so the layer may block more than this shows."]}}], "not_searched": ["No further reaction was searched, since in the learned potential the precursor reacts freely with the face itself."], "note_on_the_rates": "The bound precursor hardly leaves at these temperatures, so its metal is taken up however slowly it then reacts.", "rates": {"celsius": [250, 400, 550], "gas_pressure_Pa": 10, "log10_collisions_with_a_site_per_second": [4.1, 4.1, 4.0], "the_whole_molecule": {"vibrations": "estimated", "entropy_of_adsorption_J_per_mol_K_at_400_C_and_1_bar": -188, "desorption": {"log10_prefactor_per_second_at_400_C": 17.7, "arrhenius_activation_energy_eV_at_400_C": {"r²SCAN+rVV10": 3.65, "rev-vdW-DF2": 2.49, "optB88-vdW": 2.66}, "log10_rate_constant_per_second": {"r²SCAN+rVV10": [-17.5, -9.6, -4.7], "rev-vdW-DF2": [-6.3, -1.0, 2.4], "optB88-vdW": [-7.9, -2.2, 1.4], "spread": [11.2, 8.6, 7.1]}}, "log10_share_of_sites_taken_if_it_did_not_react": {"r²SCAN+rVV10": [0.0, 0.0, 0.0], "rev-vdW-DF2": [0.0, 0.0, 0.0], "optB88-vdW": [0.0, 0.0, 0.0], "spread": [0.0, 0.0, 0.0]}}, "reactions": [{"equation": "MoCl₅ → MoCl₄* + Cl*", "note": "By r²SCAN+rVV10 at 250 °C its product mostly falls back, so its rate rests on the assumed further step, and would be higher if that is quicker, as when its parts move apart on the metal or one of them desorbs.", "vibrations": "from the clean face and estimated", "over_its_transition_state_from_the_bound_molecule": {"log10_prefactor_per_second_at_400_C": 13.2, "arrhenius_activation_energy_eV_at_400_C": {"r²SCAN+rVV10": 0.27, "rev-vdW-DF2": 0.22, "optB88-vdW": 0.23}, "log10_rate_constant_per_second": {"r²SCAN+rVV10": [10.6, 11.2, 11.6], "rev-vdW-DF2": [11.1, 11.5, 11.8], "optB88-vdW": [11.0, 11.5, 11.8], "spread": [0.5, 0.3, 0.2]}}, "log10_reverse_rate_constant_per_second": {"r²SCAN+rVV10": [12.2, 12.3, 12.4], "rev-vdW-DF2": [12.0, 12.2, 12.3], "optB88-vdW": [12.4, 12.5, 12.6], "spread": [0.4, 0.3, 0.3]}, "log10_rate_of_first_reaching_its_product_per_site_per_second": {"r²SCAN+rVV10": [4.1, 4.1, 4.0], "rev-vdW-DF2": [4.1, 4.1, 4.0], "optB88-vdW": [4.1, 4.1, 4.0], "spread": [0.0, 0.0, 0.0]}, "log10_rate_per_site_per_second": {"r²SCAN+rVV10": [-1.5, -1.1, -0.8], "rev-vdW-DF2": [-1.0, -0.7, -0.5], "optB88-vdW": [-1.4, -1.0, -0.7], "spread": [0.5, 0.4, 0.3]}}]}}, "run_times": ["annealing of the layer with the learned potential PET-MAD and D3(BJ), 2 runs (153 to 168 atoms): 772 to 886 s each on 16 vCPUs (AMD EPYC).", "search for the precursor's poses on the layer with the learned potential PET-MAD and D3(BJ), 2 runs (159 to 174 atoms): 829 to 932 s each on 16 vCPUs (AMD EPYC, Intel Xeon).", "search for the precursor's reaction in the layer with the learned potential PET-MAD and D3(BJ), 2 runs (159 to 174 atoms): 2,325 to 2,501 s each on 16 vCPUs (AMD EPYC, Intel Xeon).", "r²SCAN+rVV10 relaxation of a molecule in the DFT code, with the learned potential PET-MAD choosing the steps (6 atoms): 102 s on 8 vCPUs (AMD EPYC).", "r²SCAN+rVV10 single point of a molecule in the DFT code, with a search for lower electronic states (6 atoms): 49 s on 8 vCPUs (AMD EPYC).", "r²SCAN+rVV10 relaxation, with the learned potential PET-MAD choosing the steps, 7 runs (159 to 174 atoms): 519 to 4,611 s each on 32 vCPUs (AMD EPYC, Intel Xeon).", "anneals by molecular dynamics, and relaxations with a learned potential, and not DFT, 5 runs (159 to 174 atoms): 74 to 169 s each on one shared H100.", "r²SCAN+rVV10 single point, with a search for lower electronic states, 6 runs (159 to 174 atoms): 572 to 2,797 s each on 32 vCPUs (AMD EPYC, Intel Xeon).", "r²SCAN+rVV10 relaxation, with the learned potential PET-MAD choosing the steps, 2 runs (153 to 168 atoms): 79 to 97 s each on 16 vCPUs (AMD EPYC).", "r²SCAN+rVV10 single point, with a search for lower electronic states, 2 runs (153 to 168 atoms): 833 to 1,246 s each on 16 vCPUs (AMD EPYC).", "r²SCAN+rVV10 search for a saddle in the DFT code, with the learned potential PET-MAD choosing the steps, 4 runs (159 to 174 atoms): 1,746 to 9,927 s each on 32 vCPUs (AMD EPYC, Intel Xeon).", "rev-vdW-DF2 single point, with a search for lower electronic states, 2 runs (153 to 168 atoms): 625 to 730 s each on 16 vCPUs (AMD EPYC).", "optB88-vdW single point, with a search for lower electronic states, 2 runs (153 to 168 atoms): 542 to 666 s each on 16 vCPUs (AMD EPYC).", "rev-vdW-DF2 single point of a molecule in the DFT code, with a search for lower electronic states (6 atoms): 35 s on 8 vCPUs (AMD EPYC).", "optB88-vdW single point of a molecule in the DFT code, with a search for lower electronic states (6 atoms): 52 s on 8 vCPUs (AMD EPYC).", "rev-vdW-DF2 single point, with a search for lower electronic states, 6 runs (159 to 174 atoms): 268 to 640 s each on 32 vCPUs (AMD EPYC, Intel Xeon).", "optB88-vdW single point, with a search for lower electronic states, 6 runs (159 to 174 atoms): 398 to 2,243 s each on 32 vCPUs (AMD EPYC, Intel Xeon)."]}